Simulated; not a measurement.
{"what": "the Si 2p and O 1s XPS lines at a defect", "defect": "a vacancy of O", "place": "2.7 Å into the amorphous SiO₂ from interface 1, stretched Si(001) under SiO₂", "stack": "SiO₂ on stretched Si(001)", "series": ["XPS lines: the vacancy at site 204 in a stack of SiO₂ on Si(001) (model 3), and in stacks of the same bonding, by the stack's biaxial strain"], "model": "The clean cell has 208 atoms and is 11.1 × 11.1 Å in the plane. It repeats 18 Å of Si and 12 Å of amorphous SiO₂, with no vacuum. In the plane the Si is stretched by 1.5% from r²SCAN's lattice constant (a = 5.444 Å), and the oxide with it. The film is one small, fully bonded network of about 2.1 g/cm³, which stands in for the glass. The channel's atoms with one, two and three bonds to O number 2, 5 and 2 at interface 1, and 2, 5 and 0 at interface 2. The cell has the bonds of a model of SiO₂ on Si(001). That is one of 48 networks that were annealed by switching bonds under a model of springs, with six H atoms on chosen sorts of site. The learned potential PET-MAD relaxed the lowest, and r²SCAN chose among eight for a low energy, a clean gap, a small field in the channel and a usual density. The cell was aged until 47 anneals and pushes with PET-MAD proposed nothing that r²SCAN put 0.01 eV lower. r²SCAN then relaxed its atoms and its period. A real interface has many local structures, and this is only one. The disorder of so small a cell leaves a built-in field of about 0.5 V/nm in the film, in HSE06, which shifts its levels with depth.", "method": "XPS binding energies by ΔSCF in VASP 6.6.1, with plane waves to 420 eV and PAW potentials, in the screened hybrid HSE06, the meta-GGA r²SCAN and the GGA PBEsol, each self-consistent. A binding energy is the total energy with one core electron taken from one atom, less the ground state's, with the atoms held. The valence electrons relax about the hole. The hole is spherical and has no spin, and the other core electrons are frozen, so there are no multiplets, spin–orbit splittings, satellites or widths. The structures were relaxed beforehand in our DFT code's HSE06. The runs have the one k-point (¼, ¼, ¼). The electron leaves the cell, and the hole's periodic images are removed by this study's own solution of Komsa and Pasquarello's model, with the layers' calculated optical permittivities. That leaves a lone hole at its nearest interface, with the thick layer on each side going on for ever, and with any layer of under 8.5 Å between them as it is. No layer has free carriers. The defect has the lowest form that a search found near its site, from starts that were built by rule or proposed by learned potentials. It's named as it was built, and its bonds show what it became. Only a few of the added and near atoms have a hole. Most near ones were picked for a bond to an added atom or for the largest change of their potential in our DFT code, so they aren't typical. Each charge has the spin that a search for lower electronic states found in our DFT code, and keeps it with the hole. Of the charges that stayed at the defect, those given are up to three that HSE06 has lowest as the Fermi level crosses the gap of Si, with the one at its top, and the neutral one of a bare O vacancy. None under −4 was tried, and those over +4 only for some impurities and added protons. The defect's own images are removed by that model too, with static permittivities, and its cell is lined up with the clean stack at the far atoms. The PAW files are H, O and Si_GW. VASP's warning from BRMIX comes once, as a charged cell's run starts from neutral atoms' densities, and is harmless there. Where mixing didn't settle, a run went on by direct minimisation, and any error from FEXCP is that first try's.", "known_errors": "Against measurements, this study's HSE06 values (r²SCAN's at metals) were off on average by 0.32 eV (28.4%) in 55 shifts of atoms at interfaces or defects (with the right sign in 50 of the 51 of 0.3 eV or more), 0.33 eV (12.1%) in 16 shifts between layers (with the right sign in 16 of the 16 of 0.3 eV or more) and 0.42 eV (42% of a typical shift of 1 eV) in 38 lines counted from another element's or from a metal's Fermi level. Our marks are 25% with nine right signs in ten for each of the first two groups, and 0.5 eV for the third. By those, the first misses. Without GeO₂'s values, whose miss led us to change Ge's PAW file, the first group was 0.29 eV (26.6%) off, and the first misses. 49 more measured values have no calculated one. A measured peak's assignment to a bonding is itself often inferred, and some were measured on another shell, as Ga's and Ge's 3d. Of the shifts in the first two groups, Si's 36 were 0.20 eV (10.8%) off; O's 12 were 0.50 eV (32.1%) off. As a test of the frozen core, HSE06's shifts between gas molecules were set against all-electron ΔSCF in PySCF: Si 2p was, on average over 5 shifts, 0.26 eV (12%) too large; O 1s was, on average over 15 shifts, 0.02 eV (1%) off. In r²SCAN, a cell of twice the area moved six shifts in three clean stacks by up to 0.04 eV (4% of a shift of 1 eV), and a 4 × 4 mesh of k-points by up to 0.01. A shift between two layers includes this model's interface dipole. Its error can only be judged from the band offsets, which have the functional's own error too. Over this study's defects the size checks average 0.02, 0.03 and 0.07 eV at charges 0, ±1 and ±2 (about 9, 3 and 6% of the initial-state changes), though far-reaching forms have none. At ±3 and ±4, where few have one, the correction for the defect's images averages 0.4 eV (25%). No higher charge has one, so those are the least sure. ", "conventions": "A shift is positive where the binding energy is higher, and counts from a layer's mean line in the clean stack: Si 2p from that of the Si and O 1s from that of the amorphous SiO₂. A mean line is that of the layer's regular inner atoms, with their mean initial state and the mean screening of up to three of them. A shift's initial-state part is that of the core's Kohn–Sham level in the ground state, and its final-state part is the rest, which comes from how the hole is screened. Each binding energy is calculated as a difference from the same line in a gas, and put on an absolute scale by the measured Si 2p at 107.3 eV in SiH₄ (as given in Ozaki, arXiv:1607.05544, 2016) and O 1s at 539.9 eV in H₂O (as given in Huang, J. Chem. Theory Comput., 20, 7990, 2024). A shift uses no measured value. The valence edge of Si is its bulk's, at the layer's middle in the clean stack, in each functional's own bands, and a crystal's includes spin–orbit coupling. Its distance from this cell's last filled level is our DFT code's, with r²SCAN's for PBEsol. A measurement from the Fermi level is higher by that level's height over the edge. An IAO charge is an atom's charge in our DFT code's intrinsic atomic orbitals, in HSE06, without the hole. Atoms keep their numbers in the clean stack. A depth counts from the plane that divides two layers, which an interface's own atoms can lie on either side of. Both interfaces are stretched Si(001) under SiO₂. Added atoms follow the last. A change is an atom's binding energy with the defect, less its own in the clean stack. Places in Å count from the defect's centre, with z across the layers. A size check is what a cell of twice the area, relaxed again, would add to a line's initial-state part, going by the potential at that atom in our DFT code's HSE06. The values don't include it.", "mean_lines_of_the_clean_stack": [{"line": "Si 2p", "layer": "Si", "inner_atoms": 72, "of_which_a_hole_counts_in_the_mean": 1, "shift_eV": "the zero", "Si 2p binding energy from the valence edge of Si, eV": {"HSE06": 99.3, "r²SCAN": 99.43, "PBEsol": 99.75}, "standard_deviation_of_their_initial_state_shifts_in_PBEsol_eV": 0.08, "slope_of_the_layer's_initial_state_shifts_along_z_in_PBEsol_eV_per_nm": -0.02, "part of the line that is screening by the other layers, in the continuum model, eV": 0.02}, {"line": "Si 2p", "layer": "amorphous SiO₂", "inner_atoms": 16, "of_which_a_hole_counts_in_the_mean": 3, "shift_eV": {"HSE06": 4.2, "r²SCAN": 4.31, "PBEsol": 3.92}, "Si 2p binding energy from the valence edge of Si, eV": {"HSE06": 103.5, "r²SCAN": 103.74, "PBEsol": 103.68}, "standard_deviation_of_their_initial_state_shifts_in_PBEsol_eV": 0.25, "slope_of_the_layer's_initial_state_shifts_along_z_in_PBEsol_eV_per_nm": 0.74, "part of the line that is screening by the other layers, in the continuum model, eV": -0.21}, {"line": "O 1s", "layer": "amorphous SiO₂", "inner_atoms": 26, "of_which_a_hole_counts_in_the_mean": 3, "shift_eV": "the zero", "O 1s binding energy from the valence edge of Si, eV": {"HSE06": 532.43, "r²SCAN": 532.73, "PBEsol": 532.91}, "standard_deviation_of_their_initial_state_shifts_in_PBEsol_eV": 0.16, "slope_of_the_layer's_initial_state_shifts_along_z_in_PBEsol_eV_per_nm": 0.74, "part of the line that is screening by the other layers, in the continuum model, eV": -0.24}], "the_same_atoms_in_the_clean_stack": [{"atom": "Si131", "place": "1.1 Å into the amorphous SiO₂ from interface 1", "bonds_angstrom": {"O190": 1.614, "O204": 1.618, "O196": 1.627, "O191": 1.633}, "iao_charge": 1.83, "Si 2p shift, eV": {"HSE06": 3.76, "r²SCAN": 3.86, "PBEsol": 3.46}, "parts_of_PBEsol's_shift_eV": {"initial_state": 1.6, "final_state": 1.86}}, {"atom": "Si134", "place": "3.6 Å into the amorphous SiO₂ from interface 1", "bonds_angstrom": {"O145": 1.608, "O204": 1.619, "O179": 1.621, "O192": 1.624}, "iao_charge": 1.84, "Si 2p shift, eV": {"HSE06": 3.82, "r²SCAN": 3.93, "PBEsol": 3.56}, "parts_of_PBEsol's_shift_eV": {"initial_state": 1.26, "final_state": 2.3}}, {"atom": "O192", "place": "3.0 Å into the amorphous SiO₂ from interface 1", "bonds_angstrom": {"Si134": 1.624, "Si138": 1.629}, "bond_angles_degrees": [133], "iao_charge": -0.92, "O 1s shift, eV": {"HSE06": -0.18, "r²SCAN": -0.18, "PBEsol": -0.19}, "parts_of_PBEsol's_shift_eV": {"initial_state": -0.06, "final_state": -0.13}}], "with_the_defect": [{"charge": "0", "net_spin_moment_mu_B": 0, "Fermi levels at which our DFT code's HSE06 has it lowest of the charges that stayed at the defect, in eV over the valence edge of Si where that layer comes nearest, in a gap of 0.88 eV": [0.0, 0.88], "place": "2.6 Å into the amorphous SiO₂ from interface 1", "new_bonds_angstrom": {"Si131–Si134": 2.42}, "atoms_with_a_hole": [{"atom": "Si131", "which": "1.5 Å from the defect's centre", "place": "1.3 Å into the amorphous SiO₂ from interface 1", "bonds_angstrom": {"O190": 1.635, "O196": 1.637, "O191": 1.653, "Si134": 2.421}, "iao_charge": 1.37, "Si 2p shift, eV": {"HSE06": 3.12, "r²SCAN": 3.17, "PBEsol": 2.86}, "parts_of_PBEsol's_shift_eV": {"initial_state": 1.43, "final_state": 1.43}, "change_eV": {"HSE06": -0.63, "r²SCAN": -0.69, "PBEsol": -0.6}, "parts_of_PBEsol's_change_eV": {"initial_state": -0.18, "final_state": -0.42}, "size_check_eV": 0.01}, {"atom": "Si134", "which": "1.2 Å from the defect's centre", "place": "3.2 Å into the amorphous SiO₂ from interface 1", "bonds_angstrom": {"O145": 1.617, "O179": 1.637, "O192": 1.642, "Si131": 2.421}, "iao_charge": 1.4, "Si 2p shift, eV": {"HSE06": 3.08, "r²SCAN": 3.14, "PBEsol": 2.84}, "parts_of_PBEsol's_shift_eV": {"initial_state": 1.12, "final_state": 1.72}, "change_eV": {"HSE06": -0.74, "r²SCAN": -0.8, "PBEsol": -0.71}, "parts_of_PBEsol's_change_eV": {"initial_state": -0.14, "final_state": -0.57}, "size_check_eV": 0.01}, {"atom": "O192", "which": "2.5 Å from the defect's centre", "place": "2.8 Å into the amorphous SiO₂ from interface 1", "bonds_angstrom": {"Si138": 1.63, "Si134": 1.642}, "bond_angles_degrees": [133], "iao_charge": -0.92, "O 1s shift, eV": {"HSE06": -0.51, "r²SCAN": -0.51, "PBEsol": -0.51}, "parts_of_PBEsol's_shift_eV": {"initial_state": -0.13, "final_state": -0.38}, "change_eV": {"HSE06": -0.33, "r²SCAN": -0.33, "PBEsol": -0.32}, "parts_of_PBEsol's_change_eV": {"initial_state": -0.07, "final_state": -0.25}, "size_check_eV": -0.01}], "near_atoms_angstrom": {"Si134": [-0.15, 1.04, 0.61], "Si131": [-0.42, -0.34, -1.36], "O145": [0.62, 0.59, 1.96], "O179": [-1.69, 1.4, 1.03], "O190": [0.95, -0.89, -2.07], "O192": [0.55, 2.46, 0.16], "O191": [-1.48, -1.6, -1.37], "O196": [-1.02, 0.91, -2.24], "O183": [3.04, -1.06, 1.04], "Si121": [0.6, -0.25, 3.33], "O147": [1.34, -1.65, 2.98], "Si126": [2.35, -2.27, 1.88], "O201": [-3.34, -1.87, 0.33], "Si122": [-2.39, 2.85, 1.18], "O166": [1.62, -3.42, 1.0], "Si125": [-3.05, -2.12, -1.26], "Si138": [-0.06, 3.91, -0.26]}, "PBEsol's initial-state changes of the near atoms' lines, with no hole, eV": {"Si134 2p": -0.14, "Si131 2p": -0.18, "O145 1s": 0.05, "O179 1s": 0.04, "O190 1s": 0.09, "O192 1s": -0.07, "O191 1s": 0.0, "O196 1s": -0.03, "O183 1s": 0.05, "Si121 2p": 0.12, "O147 1s": 0.01, "Si126 2p": 0.04, "O201 1s": -0.05, "Si122 2p": 0.02, "O166 1s": 0.03, "Si125 2p": 0.03, "Si138 2p": -0.01}}], "agreement_of_the_functionals_on_the_changes": {"margin": 0.1, "all methods": {"on_each_atom's_sign": {"agree": 3, "disagree": 0}, "on_each_pair's_order": {"agree": 3, "disagree": 0}}, "r²SCAN against HSE06": {"on_each_atom's_sign": {"agree": 3, "disagree": 0}, "on_each_pair's_order": {"agree": 3, "disagree": 0}, "mean_difference": -0.04, "mean_absolute_difference_as_percent_of_the_mean_size": 7.1, "mean_absolute_difference_in_changes_between_atoms_as_percent_of_their_mean_size": 14.6}, "PBEsol against HSE06": {"on_each_atom's_sign": {"agree": 3, "disagree": 0}, "on_each_pair's_order": {"agree": 3, "disagree": 0}, "mean_difference": 0.0233, "mean_absolute_difference_as_percent_of_the_mean_size": 4.1, "mean_absolute_difference_in_changes_between_atoms_as_percent_of_their_mean_size": 4.9}}, "median minutes for one hole on 32 CPUs, with each functional starting from the last one's orbitals": {"PBEsol": 2.3, "r²SCAN": 3.0, "HSE06": 10.3}, "run_times": ["single points of the ground state in VASP, in PBEsol, then r²SCAN, then HSE06, 2 runs (207 to 208 atoms): 1,031 to 2,114 s each on 32 vCPUs (AMD EPYC, Intel Xeon).", "single points with a core hole in VASP, in PBEsol, then r²SCAN, then HSE06, 13 runs (207 to 208 atoms): 694 to 1,947 s each on 32 vCPUs (AMD EPYC, Intel Xeon)."]}